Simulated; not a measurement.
{"formula": "TeF4", "space_group": "P2_12_12_1", "property": "second-order optical susceptibility", "method": {"name": "r²SCAN perturbation theory to third order, for the electrons at low frequency with the ions held, on the structure from r²SCAN+rVV10", "program": "The DFT code, with our own scripts for the figures over directions", "known_error": "In our tests on 17 crystals with gaps over 1.5 eV in r²SCAN, a main entry was typically 15% from the one measured with infrared light and at worst 3 times it, in NaNO₂, and small entries were far rougher."}, "notes": ["The response has local fields but no excitons, and keeps r²SCAN's own gap, which is about 5.0 eV on its k-mesh, though a mesh can miss the band edges.", "d is half of χ⁽²⁾, in Voigt's notation with x, y and z along a, b and c. Symmetry, and Kleinman's at low frequency, gives the entries that aren't listed, and all change sign in the inverted crystal.", "A powder's d is Kurtz and Perry's root mean square over orientations, which ignores phase matching. The largest d is a size, without its sign.", "Miller's ratio is the powder's d over the cube of the mean linear susceptibility.", "The values leave out spin–orbit coupling.", "The remaining notes are on the crystal's structure and ground state.", "The gap of a halide in r²SCAN+rVV10 is typically 25 to 35% too narrow, by our tests.", "With spin–orbit coupling a gap in r²SCAN+rVV10 is usually too narrow, so it needn't be nearer the real one than the gap without."], "caution": "The crystal's structure or ground state is in some doubt; see the notes after the results.", "values": {"powder_d_pm_per_V": 0.6, "largest_d_with_pump_and_harmonic_polarised_alike_pm_per_V": 0.82, "light_polarised_for_that_d": "at θ = 55° from z and φ = 45° from x", "d_pm_per_V": {"d14": -0.71}, "refractive_indices_for_light_polarised": {"along a": 1.58, "along b": 1.706, "along c": 1.642}, "miller_ratio_pm_per_V": 0.121}, "structure": {"cell": {"a": 4.894, "b": 6.444, "c": 8.974}, "sites": [["Te", "4a", 0.1484, -0.0064, 0.3707], ["F", "4a", 0.1214, 0.678, 0.252], ["F", "4a", 0.0099, 0.1161, 0.9391], ["F", "4a", 0.1641, 0.974, 0.6913], ["F", "4a", 0.2113, 0.745, 0.926]], "relaxed_in": "r²SCAN+rVV10", "starting_structure": "a measured one from the Crystallography Open Database"}, "ground_state": {"method": "r²SCAN+rVV10", "program": "dft", "energy_above_hull_meV_per_atom": 0, "magnetic_order": "none"}, "notes_on_the_results": {"notes": ["The remaining notes are on the crystal's structure and ground state.", "Its volume ends 12% smaller and its cell's a ends 9% shorter than in the measured structure from which it began. The calculation leaves out thermal and zero-point expansion."]}, "run_times": {"this_property": ["r²SCAN DFPT Raman tensors and χ⁽²⁾ with their ground state (20 atoms, 24 k-points, further k-points of its own for the field's response): 5 s on one H100 GPU."]}}